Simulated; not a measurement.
{"formula": "Y2RuSi2", "space_group": "C2/m", "property": "relaxed structure and formation energy", "method": {"name": "r²SCAN", "program": "dft", "known_error": "On alloys and other crystals with few anions or none in our tests, it missed measured formation enthalpies by 0.05 eV per atom and volumes by 1.5% on average. Its competing phases and elements may have used one too. Put on one zero, their energies agreed within 0.13 meV per atom in nine of ten, but about one magnetic run in fifty ended in another state."}, "notes": ["A learned potential took the relaxation's first steps, and DFT finished it. No distortion of lower symmetry was looked for, except any that an order of spins or orbitals brings, so the crystal may be unstable against one.", "The hull is built from a list of measured and predicted phases of these elements, in the same method. Most of those were relaxed by a learned potential and then loosely by DFT, which in a few left the potential's cell as it was.", "In our tests the cohesive energies of 22 transition metals missed by 0.4 eV per atom on average, and a compound carries its elements' errors in proportion.", "The states at the Fermi level are averaged over about 0.1 eV.", "A label such as Y1 counts that element's sites, in the structure's order.", "The formation energy is relative to hcp Y (ferromagnetic in r²SCAN, unlike the real metal; the moments lower it by about 40 meV per atom), hcp Ru and diamond Si.", "Our list of phases has no other structure of this formula, so none was compared."], "caution": "Some of these results are doubtful; see the notes after them.", "values": {"formation_energy_eV_per_atom": -0.921, "energy_above_hull_meV_per_atom": 0, "cohesive_energy_eV_per_atom": 5.7, "band_gap_eV": 0.0, "states_at_fermi_level_per_eV_per_atom": 0.51, "unenhanced_sommerfeld_coefficient_mJ_per_K2_per_mol_of_atoms": 1.2, "density_g_per_cm3": 5.63, "volume_Å3_per_atom": 19.77, "magnetic_order": "ferromagnetic", "kind_of_order_is_decided_in_this_method": true, "net_moment_μB_per_formula_unit": 0.27, "dimensions_of_bonding": 3, "is_polar": false, "nearest_neighbours_Å": {"Ru–Si": 2.39, "Si–Si": 2.52, "Y–Si": 2.91}, "neighbours": {"Y1": "7 Si at 2.92 to 3.38 Å, 4 Ru (1 at 3.03, 2 at 3.11 and 1 at 3.12 Å) and 4 Y (1 at 3.50, 2 at 3.62 and 1 at 3.63 Å)", "Y2": "6 Si at 2.91 to 3.24 Å, 2 Ru at 3.28 Å and 7 Y at 3.48 to 3.80 Å", "Ru": "4 Si (2 at 2.39, 1 at 2.42 and 1 at 2.53 Å), 6 Y at 3.03 to 3.28 Å and 2 Ru at 3.14 Å", "Si1": "3 Ru (2 at 2.39 and 1 at 2.42 Å), 1 Si at 2.81 Å and 5 Y (1 at 2.91, 2 at 3.02 and 2 at 3.14 Å) [1 more Y at 3.38 Å]", "Si2": "1 Si at 2.52 Å, 1 Ru at 2.53 Å (Si–Si–Ru 121°) and 7 Y at 2.92 to 3.24 Å"}, "lowest_mixture_of_other_formulas": [{"formula": "Y3Ru2Si3", "space_group": "Cmcm", "share_of_atoms": 0.533, "formation_energy_eV_per_atom": -0.914, "structure_is_from": "our own calculations"}, {"formula": "Y3RuSi3", "space_group": "C2/m", "share_of_atoms": 0.467, "formation_energy_eV_per_atom": -0.916, "structure_is_from": "Alexandria"}], "energy_above_that_mixture_meV_per_atom": -6}, "structure": {"cell": {"a": 10.661, "b": 4.212, "c": 10.07, "beta": 119.02}, "sites": [["Y", "4i", 0.0044, 0, 0.1761], ["Y", "4i", 0.1865, 0, 0.6073], ["Ru", "4i", 0.2708, 0, 0.1246], ["Si", "4i", 0.3503, 0, 0.9369], ["Si", "4i", 0.4981, 0, 0.6242]], "relaxed_in": "r²SCAN", "before_relaxation": {"source": "a calculated one, made by putting other elements into a structure from the Materials Project or the Crystallography Open Database and relaxing it with the learned potential PET-OMat", "space_group": "C2/m", "cell": {"a": 10.705, "b": 4.2, "c": 10.084, "beta": 118.92}, "sites": [["Y", "4i", 0.0054, 0, 0.1773], ["Y", "4i", 0.1856, 0, 0.6065], ["Ru", "4i", 0.2725, 0, 0.1254], ["Si", "4i", 0.3514, 0, 0.9354], ["Si", "4i", 0.497, 0, 0.624]]}}, "notes_on_the_results": {"notes": ["The relaxed crystal is itself among the listed phases, one built by analogy with a form of Y₂RuGe₂.", "DFT often gives a metal weak moments that the real one lacks, so this one's may not be real."]}, "run_times": {"relaxation_and_ground_state": ["The learned potential PET-MAD, first guess at the structure, which DFT may not use (10 atoms): 12 s on 4 vCPUs (Intel Xeon).", "r²SCAN single point, 2 runs (10 atoms): 14 s (240 k-points, light settings) and 18 s (72 k-points, spin-polarised) on 4 vCPUs (AMD EPYC).", "r²SCAN single point, 10 runs: from 11 s (10 atoms, 480 k-points) to 68 s (20 atoms, 120 k-points, spin-polarised, light settings) on 16 vCPUs (AMD EPYC), summing to 4.8 min.", "r²SCAN relaxation, 2 runs (10 atoms, 225 k-points): 12 s (5 steps) and 28 s (spin-polarised, 7 steps) on 16 vCPUs (AMD EPYC).", "r²SCAN single point with band energies (10 atoms, 480 k-points, bands at 386 k-points, spin-polarised): 36 s on 16 vCPUs (AMD EPYC).", "Together these used 99 vCPU-minutes."]}}